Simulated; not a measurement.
{"formula": "Ni2Ir", "space_group": "C2/m", "property": "relaxed structure and formation energy", "method": {"name": "r²SCAN", "program": "dft", "known_error": "On magnetic metals in our tests, it missed measured formation enthalpies by 0.08 eV per atom and volumes by 2% on average. Its competing phases and elements may have used any of our builds. Put on one zero, their energies agreed within 0.13 meV per atom in nine of ten, but about one magnetic run in fifty ended in another state."}, "notes": ["A learned potential took the relaxation's first steps, and DFT finished it. No distortion of lower symmetry was looked for, except any that an order of spins or orbitals brings, so the crystal may be unstable against one.", "The values with spin–orbit coupling rest on a further run, with no atom moved and the spins started along c. All the others leave it out.", "The hull is built from a list of measured and predicted phases of these elements, in the same method. Most of those were relaxed by a learned potential and then loosely by DFT, which in a few left the potential's cell as it was.", "In our tests the cohesive energies of 22 transition metals missed by 0.4 eV per atom on average, and a compound carries its elements' errors in proportion.", "The states at the Fermi level are averaged over about 0.1 eV.", "A label such as Ni1 counts that element's sites, in the structure's order.", "The formation energy is relative to ferromagnetic fcc Ni and fcc Ir.", "The magnetic orders were compared without spin–orbit coupling, which is strong on Ir, and can change which is lowest.", "r²SCAN can give a metal moments that are too large, or that the real one lacks, and can choose the wrong order."], "structure": {"cell": {"a": 9.381, "b": 2.622, "c": 6.075, "beta": 105.61}, "sites": [["Ni", "4i", 0.1427, 0, 0.0305], ["Ni", "4i", 0.1964, 0, 0.6393], ["Ir", "4i", 0.4748, 0, 0.7021]], "relaxed_in": "r²SCAN", "before_relaxation": {"source": "a calculated one from the Alexandria database", "space_group": "C2/m", "cell": {"a": 9.427, "b": 2.657, "c": 6.098, "beta": 105.69}, "sites": [["Ni", "4i", 0.141, 0, 0.0313], ["Ni", "4i", 0.1967, 0, 0.6408], ["Ir", "4i", 0.4756, 0, 0.7008]]}}, "values": {"formation_energy_eV_per_atom": 0.049, "energy_above_hull_meV_per_atom": 63, "cohesive_energy_eV_per_atom": 5.43, "band_gap_eV": 0.0, "states_at_fermi_level_per_eV_per_atom": 1.1, "unenhanced_sommerfeld_coefficient_mJ_per_K2_per_mol_of_atoms": 2.6, "density_g_per_cm3": 14.29, "volume_Å3_per_atom": 11.99, "magnetic_order": "ferromagnetic", "kind_of_order_is_decided_in_this_method": true, "net_moment_μB_per_formula_unit": 2.27, "formation_energy_with_spin_orbit_eV_per_atom": 0.04, "band_gap_with_spin_orbit_eV": 0.0, "states_at_fermi_level_with_spin_orbit_per_eV_per_atom": 1.19, "dimensions_of_bonding": 3, "is_polar": false, "nearest_neighbours_Å": {"Ni–Ni": 2.51, "Ni–Ir": 2.54}, "neighbours": {"Ni1": "8 Ni at 2.51 to 2.62 Å and 4 Ir (2 at 2.55 and 2 at 2.56 Å) [anticuboctahedron]", "Ni2": "7 Ni at 2.53 to 2.62 Å and 5 Ir (1 at 2.54, 2 at 2.57 and 2 at 2.61 Å) [anticuboctahedron]", "Ir": "9 Ni at 2.54 to 2.61 Å and 3 Ir at 2.62 Å [anticuboctahedron]"}, "lowest_mixture_of_other_formulas": [{"formula": "NiIr", "space_group": "I4_1/amd", "share_of_atoms": 0.667, "formation_energy_eV_per_atom": -0.021, "structure_is_from": "Alexandria"}, {"formula": "Ni", "share_of_atoms": 0.333}], "energy_above_that_mixture_meV_per_atom": 63}, "notes_on_the_results": {"notes": ["Another structure of this formula, one from Alexandria in space group Cmcm, lies 16 meV per atom below the crystal. That structure has a formation energy of 0.033 eV per atom and 11.9 Å³ per atom, and is listed with 6 atoms in its primitive cell. On its own mesh of k-points, that structure's gap is zero in r²SCAN."]}, "run_times": {"relaxation_and_ground_state": ["The learned potential PET-OMat, first guess at the structure, which DFT may not use (6 atoms): 11 s on 4 vCPUs (AMD EPYC).", "r²SCAN single point, 10 runs (6 atoms): from 10 s (120 k-points, spin-polarised) to 35 s (480 k-points, spin-polarised, light settings) on 4 vCPUs (AMD EPYC), summing to 3.6 min.", "r²SCAN single point, 28 runs (spin-polarised): from 8 s to 28 s (both of those: 12 atoms, 240 k-points, light settings) on 16 vCPUs (AMD EPYC), summing to 7.2 min.", "r²SCAN relaxation, 3 runs (spin-polarised, 6 steps): from 16 s (6 atoms, 540 k-points) to 24 s (12 atoms, 324 k-points) on 16 vCPUs (AMD EPYC), summing to 64 s.", "r²SCAN single point, with its SCF unconverged, 2 runs (6 atoms, 480 k-points, spin-polarised, light settings): 8.6 to 8.9 min each on 4 vCPUs (AMD EPYC).", "r²SCAN single point, 2 runs (6 atoms, 480 k-points, spin-polarised, light settings): 79 to 80 s each on 16 vCPUs (AMD EPYC).", "r²SCAN single point with band energies, 2 runs (6 atoms, 1,440 k-points, spin-polarised): 25 s (bands at 437 k-points) and 27 s (bands at 436 k-points) on 16 vCPUs (AMD EPYC).", "r²SCAN single point with density of states (6 atoms, 288 k-points, 2,304-point k-mesh for the density of states, spin-polarised): 14 s on 16 vCPUs (AMD EPYC).", "r²SCAN+SOC single point with density of states (6 atoms, 288 k-points, 2,304-point k-mesh for the density of states): 61 s on 16 vCPUs (AMD EPYC).", "Together these used 4.9 vCPU-hours."]}}